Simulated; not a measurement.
{"formula": "C15H14O6", "space_group": "P2_1", "property": "refractive index and optical absorption", "method": {"name": "r²SCAN+rVV10 by independent particles, moved to HSE06's gap, without excitons, local fields, phonons or spin–orbit coupling", "program": "dft", "known_error": "In our tests on three crystals of molecules or rare-gas atoms the refractive index was 6 to 9% too high, partly because their relaxed cells are denser than the measured ones."}, "notes": ["Local fields, which are strong in a molecule or a molecular ion, would lower the index most along its bonds, and can halve the birefringence, though they hardly changed a carbonate's.", "The onsets rest on HSE06's gap, which is too narrow in such crystals, and leave out excitons, which lower a real edge and so take back much of that error, or reverse it. In our two tests, that gap lay 0.3 and 0.4 eV above the measured edge of absorption.", "Coordinates of k are in the reciprocal axes of the conventional cell.", "The remaining notes are on the crystal's structure and ground state.", "In a crystal of molecules, the gap in r²SCAN+rVV10 was typically 35 to 45% narrower than by G₀W₀ in our tests."], "caution": "The crystal's structure or ground state is in some doubt; see the notes after the results.", "values": {"refractive_index_at_long_wavelengths": 1.68, "electronic_permittivity": 2.81, "refractive_index_at_589_nm": 1.7, "refractive_index_at_589_nm_by_polarisation": {"along b": 1.62, "at 26° from a": 1.69, "at 19° from c": 1.79}, "birefringence_at_long_wavelengths": 0.146, "birefringence_at_589_nm": 0.163, "abbe_number": 36, "onset_of_direct_absorption_at_1_per_μm_eV": 4.87, "onset_above_band_gap_eV": 0.05, "onset_of_direct_absorption_at_10_per_μm_eV": 4.91, "direct_absorption_at_589_nm_per_μm": 0, "efficiency_of_an_ideal_solar_cell_0.5_μm_thick_by_direct_absorption_percent": 0.0}, "structure": {"cell": {"a": 8.181, "b": 7.469, "c": 10.198, "beta": 96.73}, "sites": [["C", "2a", 0.005, -0.0129, 0.2234], ["C", "2a", 0.0471, 0.4427, 0.4422], ["C", "2a", 0.0574, 0.9019, 0.3574], ["C", "2a", 0.13, 0.983, 0.5824], ["C", "2a", 0.1331, 0.979, 0.1273], ["C", "2a", 0.1828, 0.8026, 0.0791], ["C", "2a", 0.1963, 0.9916, 0.4515], ["C", "2a", 0.2071, 1, 0.704], ["C", "2a", 0.2409, 0.1414, 0.1234], ["C", "2a", 0.3482, 0.771, 0.0334], ["C", "2a", 0.3725, 0.913, 0.4527], ["C", "2a", 0.3884, 0.7822, 0.345], ["C", "2a", 0.4835, 0.8516, 0.26], ["C", "2a", 0.5011, 0.7917, 0.1257], ["C", "2a", 0.4522, 0.5242, 0.6874], ["H", "2a", -0.0317, 0.1261, 0.2373], ["H", "2a", 0.1046, 0.4153, 0.82], ["H", "2a", 0.0842, 0.7603, 0.3439], ["H", "2a", 0.126, 0.6824, 0.1145], ["H", "2a", 0.1391, 0.9871, 0.7888], ["H", "2a", 0.1665, 0.25, 0.0757], ["H", "2a", 0.2053, 0.1325, 0.4232], ["H", "2a", 0.285, 0.1891, 0.2223], ["H", "2a", 0.3386, 0.0223, 0.7225], ["H", "2a", 0.3459, 0.1157, 0.0694], ["H", "2a", 0.325, 0.6549, 0.337], ["H", "2a", 0.356, 0.7887, 0.9285], ["H", "2a", 0.4143, 0.8588, 0.5503], ["H", "2a", 0.3868, 0.3279, 0.9155], ["O", "2a", 0.0873, 0.4055, 0.5711], ["O", "2a", 0.0714, 0.9142, 0.9968], ["O", "2a", 0.149, 0.4388, 0.3648], ["O", "2a", 0.3608, 0.6292, 0.7317], ["O", "2a", 0.4359, 0.6182, 0.0901], ["O", "2a", 0.4837, 0.0557, 0.4278]], "relaxed_in": "r²SCAN+rVV10", "starting_structure": "a measured one from the Crystallography Open Database"}, "ground_state": {"method": "r²SCAN+rVV10", "program": "dft", "energy_above_hull_meV_per_atom": 313, "magnetic_order": "none"}, "notes_on_the_results": {"notes": ["Every transition is moved up by 1.08 eV, which makes the least direct gap 4.87 eV, as in HSE06. The band gap in HSE06 is 4.82 eV, and without phonons nothing is absorbed between the two.", "The transition across r²SCAN+rVV10's least direct gap, at the zone-boundary point k = (0, 0, 0.5), is forbidden or nearly so: its Kane energy 2|p|²/m is under 0.01 eV. The first transition at that point whose mean Kane energy is 1 eV or more lies 0.98 eV higher. But absorption is strong just above that gap, so the transition across the least direct gap doesn't describe the edge.", "Some polarisation reaches 1 per μm at 4.87 eV, and at 5.11 eV all of them do, a spread of 0.25 eV. The first polarisation lies nearly perpendicular to the ab plane and the last along b, 90° apart.", "Up to 12 eV, the mean ε₂, smoothed by 0.1 eV, has peaks of 2.2 at 5.6 eV, 0.61 at 6.5 eV and 2.2 at 9.0 eV.", "The remaining notes are on the crystal's structure and ground state.", "The crystal's relaxation moved far from the starting structure.", "Its volume ends 7% smaller and its cell's a ends 8% shorter than in the measured structure from which it began. The calculation leaves out thermal and zero-point expansion."]}, "run_times": {"this_property": ["HSE06 single point with band energies (70 atoms, 8 k-points, bands at 5 k-points): 34 s on 16 vCPUs (AMD EPYC).", "r²SCAN+rVV10 single point with independent-particle optics (70 atoms, 36 k-points, 18-point k-mesh for the optics, 268 bands, k·p interpolation between the k-points): 41 s on 16 vCPUs (AMD EPYC).", "r²SCAN+rVV10 single point with independent-particle optics (70 atoms, 36 k-points, 1 k-point for the optics, 102 empty bands): 40 s on 16 vCPUs (AMD EPYC).", "Together these used 31 vCPU-minutes."]}}